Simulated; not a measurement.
{"formula": "SrTa2V2O11", "space_group": "Cm", "property": "piezoelectric response", "method": {"name": "r²SCAN, from the Berry phases and stresses of strained cells, the Born charges and the vibrations at Γ, at 0 K", "program": "dft", "known_error": "In our tests of r²SCAN on three crystals like wurtzite, d₃₃ was 2 to 20% from the measured one, and a soft crystal's coefficients, or those whose electrons' and atoms' parts largely cancel, can be much further off."}, "notes": ["The values leave out spin–orbit coupling.", "The remaining notes are on the crystal's structure and ground state.", "In our tests on thirteen oxides of pentavalent V, the gap in r²SCAN was from 13% narrower than the measured one to 30% wider, and more often wider."], "structure": {"cell": {"a": 9.527, "b": 5.549, "c": 9.515, "beta": 109.22}, "sites": [["Sr", "2a", 0, 0, 0], ["Ta", "2a", 0.0858, 0, 0.3892], ["Ta", "2a", 0.8266, 0, 0.6119], ["V", "2a", 0.3655, 0, 0.1852], ["V", "2a", 0.5732, 0, 0.8155], ["O", "2a", 0.2313, 0, 0.2701], ["O", "2a", 0.2725, 0, 1.0066], ["O", "2a", 0.5996, 0, -0.0059], ["O", "2a", 0.746, 0, 0.7882], ["O", "2a", 0.9288, 0, 0.4705], ["O", "4b", 0.1932, 0.2504, 0.5154], ["O", "4b", 0.4742, 0.2597, 0.2267], ["O", "4b", 0.4739, 0.2594, 0.7453]], "relaxed_in": "r²SCAN", "starting_structure": "a calculated one from the Open Quantum Materials Database"}, "values": {"largest_longitudinal_e_C_per_m2": null, "largest_longitudinal_d_pC_per_N": null, "largest_shear_d_pC_per_N": null, "size_of_hydrostatic_d_pC_per_N": null, "largest_longitudinal_g_mV_m_per_N": null, "largest_thickness_coupling_k2_percent": null, "largest_shear_thickness_coupling_k2_percent": null, "largest_clamped_film_e31f_C_per_m2": null, "largest_harvesting_figure_GPa": null, "e_C_per_m2": null, "d_pC_per_N": null}, "ground_state": {"method": "r²SCAN", "program": "dft", "energy_above_hull_meV_per_atom": 0, "magnetic_order": "none"}, "notes_on_the_results": {"notes": ["No reliable coefficients were found. A vibration at Γ is imaginary, at 40i cm⁻¹, so in r²SCAN the crystal would distort, unless zero-point motion or heat holds it. The response to a strain is given only at a minimum. That vibration's kinetic energy is 46% Sr and 46% O. Moving the atoms along the vibration at 40i cm⁻¹ would lower the space group to P1."]}, "run_times": {"this_property": ["r²SCAN DFPT Γ-point phonons, permittivity and Born charges with their ground state (16 atoms, 32 k-points, 144-point k-mesh for the field's response in a reduced basis): 8.7 min on 16 vCPUs (AMD EPYC)."]}}